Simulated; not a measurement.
{"formula": "LiTlHPO3", "space_group": "C2", "property": "infrared spectrum", "method": {"name": "r²SCAN+rVV10, from the harmonic vibrations at Γ and the Born charges, with the response to a field in r²SCAN", "program": "dft", "known_error": "In our tests of r²SCAN on 200 measured infrared and Raman lines of 41 crystals, half of the frequencies were within 1.6% and nine in ten within 7%, soft ones worst, but no intensity was compared with a measurement."}, "notes": ["By symmetry, the optical modes are 20A + 19B, seen in both Raman and infrared spectra.", "Only a few kinds of bond are examined in naming a mode's motion, so it may also stretch others.", "The lines are at their harmonic, transverse frequencies. Stability away from Γ wasn't calculated. Intensities are areas, averaged over directions and for a mole of the formula as it's written. A relative one has the largest as 100. Brackets give the direction of the field that is absorbed. Only the main shares of the kinetic energy are given.", "The values leave out spin–orbit coupling.", "The remaining notes are on the crystal's structure and ground state.", "The gap in r²SCAN+rVV10 is typically 20 to 30% too narrow, by our tests.", "With spin–orbit coupling a gap in r²SCAN+rVV10 is usually too narrow, so it needn't be nearer the real one than the gap without."], "caution": "Some of these results are doubtful; see the notes after them.", "values": {"infrared_active_lines": 39, "strongest_line_cm-1": 1071, "its_intensity_km_per_mol": 690, "total_intensity_km_per_mol": 3942, "highest_polar_longitudinal_frequency_cm-1": 2353, "lines": [{"frequency_cm-1": 43, "symmetry": "B (⊥ b)", "relative_intensity": 0, "raman_active": true, "kinetic_energy": "Tl 98%"}, {"frequency_cm-1": 51, "symmetry": "A (∥ b)", "relative_intensity": 0, "raman_active": true, "kinetic_energy": "Tl 97%"}, {"frequency_cm-1": 55, "symmetry": "A (∥ b)", "relative_intensity": 0, "raman_active": true, "kinetic_energy": "Tl 92%"}, {"frequency_cm-1": 75, "symmetry": "B (⊥ b)", "relative_intensity": 11, "raman_active": true, "kinetic_energy": "O 43%, Tl 30%, P 24%", "motion": "shifts HPO₃ groups"}, {"frequency_cm-1": 89, "symmetry": "B (⊥ b)", "relative_intensity": 12, "raman_active": true, "kinetic_energy": "O 42%, Tl 29%, P 24%", "motion": "shifts HPO₃ groups"}, {"frequency_cm-1": 90, "symmetry": "A (∥ b)", "relative_intensity": 10, "raman_active": true, "kinetic_energy": "O 43%, Tl 30%, P 22%", "motion": "shifts HPO₃ groups"}, {"frequency_cm-1": 103, "symmetry": "A (∥ b)", "relative_intensity": 2, "raman_active": true, "kinetic_energy": "O 74%, P 19%", "motion": "shifts HPO₃ groups"}, {"frequency_cm-1": 105, "symmetry": "B (⊥ b)", "relative_intensity": 2, "raman_active": true, "kinetic_energy": "O 90%", "motion": "turns HPO₃ groups"}, {"frequency_cm-1": 138, "symmetry": "B (⊥ b)", "relative_intensity": 3, "raman_active": true, "kinetic_energy": "O 57%, P 35%", "motion": "shifts HPO₃ groups"}, {"frequency_cm-1": 140, "symmetry": "A (∥ b)", "relative_intensity": 3, "raman_active": true, "kinetic_energy": "O 76%", "motion": "turns HPO₃ groups"}, {"frequency_cm-1": 150, "symmetry": "A (∥ b)", "relative_intensity": 0, "raman_active": true, "kinetic_energy": "O 85%", "motion": "turns HPO₃ groups"}, {"frequency_cm-1": 152, "symmetry": "A (∥ b)", "relative_intensity": 0, "raman_active": true, "kinetic_energy": "O 54%, P 36%", "motion": "shifts HPO₃ groups"}, {"frequency_cm-1": 203, "symmetry": "B (⊥ b)", "relative_intensity": 4, "raman_active": true, "kinetic_energy": "O 87%", "motion": "turns HPO₃ groups"}, {"frequency_cm-1": 225, "symmetry": "A (∥ b)", "relative_intensity": 0, "raman_active": true, "kinetic_energy": "O 82%", "motion": "turns HPO₃ groups"}, {"frequency_cm-1": 264, "symmetry": "B (⊥ b)", "relative_intensity": 0, "raman_active": true, "kinetic_energy": "O 98%", "motion": "turns HPO₃ groups"}, {"frequency_cm-1": 402, "symmetry": "B (⊥ b)", "relative_intensity": 21, "raman_active": true, "kinetic_energy": "Li 57%, O 38%"}, {"frequency_cm-1": 405, "symmetry": "A (∥ b)", "relative_intensity": 24, "raman_active": true, "kinetic_energy": "Li 56%, O 37%"}, {"frequency_cm-1": 420, "symmetry": "A (∥ b)", "relative_intensity": 0, "raman_active": true, "kinetic_energy": "Li 58%, O 34%"}, {"frequency_cm-1": 453, "symmetry": "B (⊥ b)", "relative_intensity": 0, "raman_active": true, "kinetic_energy": "Li 52%, O 33%"}, {"frequency_cm-1": 483, "symmetry": "A (∥ b)", "relative_intensity": 9, "raman_active": true, "kinetic_energy": "O 55%, Li 33%", "motion": "bends HPO₃ groups"}, {"frequency_cm-1": 485, "symmetry": "B (⊥ b)", "relative_intensity": 6, "raman_active": true, "kinetic_energy": "Li 70%, O 19%"}, {"frequency_cm-1": 496, "symmetry": "A (∥ b)", "relative_intensity": 0, "raman_active": true, "kinetic_energy": "Li 89%"}, {"frequency_cm-1": 503, "symmetry": "B (⊥ b)", "relative_intensity": 26, "raman_active": true, "kinetic_energy": "O 64%, Li 31%", "motion": "bends HPO₃ groups"}, {"frequency_cm-1": 518, "symmetry": "A (∥ b)", "relative_intensity": 8, "raman_active": true, "kinetic_energy": "O 58%, Li 34%", "motion": "bends HPO₃ groups"}, {"frequency_cm-1": 519, "symmetry": "B (⊥ b)", "relative_intensity": 9, "raman_active": true, "kinetic_energy": "Li 61%, O 25%"}, {"frequency_cm-1": 559, "symmetry": "B (⊥ b)", "relative_intensity": 39, "raman_active": true, "kinetic_energy": "O 57%, P 35%", "motion": "bends HPO₃ groups"}, {"frequency_cm-1": 574, "symmetry": "A (∥ b)", "relative_intensity": 9, "raman_active": true, "kinetic_energy": "O 59%, P 39%", "motion": "bends HPO₃ groups"}, {"frequency_cm-1": 975, "symmetry": "B (⊥ b)", "relative_intensity": 23, "raman_active": true, "kinetic_energy": "O 87%", "motion": "stretches P–O symmetrically"}, {"frequency_cm-1": 979, "symmetry": "A (∥ b)", "relative_intensity": 3, "raman_active": true, "kinetic_energy": "O 84%", "motion": "stretches P–O symmetrically"}, {"frequency_cm-1": 1015, "symmetry": "A (∥ b)", "relative_intensity": 7, "raman_active": true, "kinetic_energy": "H 90%", "motion": "bends HPO₃ groups"}, {"frequency_cm-1": 1015, "symmetry": "B (⊥ b)", "relative_intensity": 6, "raman_active": true, "kinetic_energy": "H 91%", "motion": "bends HPO₃ groups"}, {"frequency_cm-1": 1018, "symmetry": "B (⊥ b)", "relative_intensity": 7, "raman_active": true, "kinetic_energy": "H 91%", "motion": "bends HPO₃ groups"}, {"frequency_cm-1": 1019, "symmetry": "A (∥ b)", "relative_intensity": 3, "raman_active": true, "kinetic_energy": "H 89%", "motion": "bends HPO₃ groups"}, {"frequency_cm-1": 1071, "symmetry": "A (∥ b)", "relative_intensity": 100, "raman_active": true, "kinetic_energy": "O 58%, P 42%", "motion": "stretches P–O antisymmetrically"}, {"frequency_cm-1": 1073, "symmetry": "B (⊥ b)", "relative_intensity": 78, "raman_active": true, "kinetic_energy": "O 57%, P 43%", "motion": "stretches P–O antisymmetrically"}, {"frequency_cm-1": 1077, "symmetry": "A (∥ b)", "relative_intensity": 3, "raman_active": true, "kinetic_energy": "O 57%, P 43%", "motion": "stretches P–O antisymmetrically"}, {"frequency_cm-1": 1087, "symmetry": "B (⊥ b)", "relative_intensity": 80, "raman_active": true, "kinetic_energy": "O 56%, P 44%", "motion": "stretches P–O antisymmetrically"}, {"frequency_cm-1": 2342, "symmetry": "B (⊥ b)", "relative_intensity": 47, "raman_active": true, "kinetic_energy": "H 97%", "motion": "stretches P–H"}, {"frequency_cm-1": 2349, "symmetry": "A (∥ b)", "relative_intensity": 12, "raman_active": true, "kinetic_energy": "H 97%", "motion": "stretches P–H"}]}, "structure": {"cell": {"a": 14.194, "b": 5.006, "c": 5.317, "beta": 90.73}, "sites": [["Li", "4c", 0.2483, 0, 0.1843], ["Tl", "4c", 0.0891, 0.0319, 0.7497], ["H", "4c", 0.0568, 0.6013, 0.2177], ["P", "4c", 0.1429, 0.4919, 0.3083], ["O", "4c", 0.1362, 0.1904, 0.268], ["O", "4c", 0.1494, 0.5633, 0.5871], ["O", "4c", 0.2202, 0.6218, 0.1512]], "relaxed_in": "r²SCAN+rVV10", "starting_structure": "a measured one from the Crystallography Open Database"}, "ground_state": {"method": "r²SCAN+rVV10", "program": "dft", "energy_above_hull_meV_per_atom": 1, "magnetic_order": "none"}, "notes_on_the_results": {"notes": ["The second strongest line, at 1087 cm⁻¹, is 80% as strong as the strongest, so a small error could make them change places.", "The Born charges, as means over directions and each element's atoms, are 1.10 for Li, 1.83 for Tl, −0.37 for H, 2.93 for P and −1.83 for O. A line's dipole needn't follow from the mean Born charges, since their principal values run from 2.01 to 3.54 for P and from −2.82 to −1.14 for O."]}, "run_times": {"this_property": ["r²SCAN+rVV10 finite-difference Γ-point phonons with their ground state (14 atoms, 60 k-points): 93 s on 16 vCPUs (AMD EPYC).", "r²SCAN DFPT permittivity and Born charges with their ground state (14 atoms, 60 k-points, further k-points of its own for the field's response): 12 s on 16 vCPUs (AMD EPYC).", "Together these used 28 vCPU-minutes."]}}